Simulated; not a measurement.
{"formula": "MgPd3B", "space_group": "C2", "property": "relaxed structure and formation energy", "method": {"name": "r²SCAN", "program": "dft", "known_error": "On alloys and other crystals with few anions or none in our tests, it missed measured formation enthalpies by 0.05 eV per atom and volumes by 1.5% on average. Its competing phases and elements may have used any of our builds. Put on one zero, their energies agreed within 0.13 meV per atom in nine of ten, but about one magnetic run in fifty ended in another state."}, "notes": ["A learned potential took the relaxation's first steps, and DFT finished it. No distortion of lower symmetry was looked for, except any that an order of spins or orbitals brings, so the crystal may be unstable against one.", "The hull is built from a list of measured and predicted phases of these elements, in the same method. Most of those were relaxed by a learned potential and then loosely by DFT, which in a few left the potential's cell as it was.", "In our tests the cohesive energies of 22 transition metals missed by 0.4 eV per atom on average, and a compound carries its elements' errors in proportion.", "The states at the Fermi level are averaged over about 0.1 eV.", "A label such as Mg1 counts that element's sites, in the structure's order."], "values": {"formation_energy_eV_per_atom": -0.482, "energy_above_hull_meV_per_atom": 56, "cohesive_energy_eV_per_atom": 4.52, "band_gap_eV": 0.0, "states_at_fermi_level_per_eV_per_atom": 0.23, "unenhanced_sommerfeld_coefficient_mJ_per_K2_per_mol_of_atoms": 0.54, "density_g_per_cm3": 8.48, "volume_Å3_per_atom": 13.88, "magnetic_order": "none", "dimensions_of_bonding": 3, "is_polar": true, "nearest_neighbours_Å": {"Pd–B": 2.09, "Mg–Pd": 2.65}, "neighbours": {"Mg1": "10 Pd at 2.72 to 2.95 Å and 2 B at 2.73 Å", "Mg2": "10 Pd at 2.65 to 2.94 Å", "Pd1": "2 B at 2.09 Å (149° apart), 4 Mg (2 at 2.65 and 2 at 2.95 Å) and 7 Pd at 2.84 to 2.94 Å", "Pd2": "2 B at 2.09 Å (153° apart), 2 Mg at 2.70 Å and 9 Pd at 2.82 to 2.94 Å", "Pd3": "2 B at 2.12 and 2.13 Å (149° apart), 3 Mg (1 at 2.72, 1 at 2.74 and 1 at 2.94 Å) and 8 Pd at 2.86 to 2.92 Å", "Pd4": "2 B at 2.12 and 2.46 Å (155° apart), 4 Mg at 2.76 to 2.93 Å and 6 Pd at 2.82 to 2.88 Å", "B": "6 Pd (5 at 2.09 to 2.13 and 1 at 2.46 Å) and 1 Mg at 2.73 Å"}, "shortest_distances_of_other_pairs_Å": {"Mg–Mg": 3.35}, "lowest_mixture_of_other_formulas": [{"formula": "Mg2Pd6B", "space_group": "Fm-3m", "share_of_atoms": 0.9, "formation_energy_eV_per_atom": -0.598, "structure_is_from": "Alexandria"}, {"formula": "B", "share_of_atoms": 0.1}], "energy_above_that_mixture_meV_per_atom": 56}, "structure": {"cell": {"a": 7.883, "b": 7.977, "c": 4.469, "beta": 98.95}, "sites": [["Mg", "2a", 0, 0, 0], ["Mg", "2a", 0, 0.42, 0], ["Pd", "2b", 0, 0.2409, 0.5], ["Pd", "2b", 0, 0.6098, 0.5], ["Pd", "4c", 0.1869, 0.9269, 0.5477], ["Pd", "4c", 0.2059, 0.7022, 0.0499], ["B", "4c", 0.2389, 0.1701, 0.3949]], "relaxed_in": "r²SCAN", "before_relaxation": {"source": "a calculated one from the Alexandria database", "space_group": "C2", "cell": {"a": 7.973, "b": 8.059, "c": 4.491, "beta": 98.48}, "sites": [["Mg", "2a", 0, 0, 0], ["Mg", "2a", 0, 0.4225, 0], ["Pd", "2b", 0, 0.2427, 0.5], ["Pd", "2b", 0, 0.6124, 0.5], ["Pd", "4c", 0.187, 0.9288, 0.545], ["Pd", "4c", 0.2087, 0.7029, 0.0467], ["B", "4c", 0.2404, 0.1728, 0.4051]]}}, "notes_on_the_results": {"notes": ["The formation energy is relative to hcp Mg, fcc Pd (ferromagnetic in r²SCAN, unlike the real metal; the moments lower that metal by about 10 meV per Pd atom) and α-rhombohedral B.", "Another structure of this formula, one built by analogy with a form of CaPd₃B, in space group Pm-3m, lies 31 meV per atom above the crystal.", "No lower state came from starting with parallel spins.", "Its electrons could fill whole bands, but these overlap the next by at least 1.24 eV."]}, "run_times": {"relaxation_and_ground_state": ["The learned potential PET-MAD, first guess at the structure, which DFT may not use (10 atoms): 15 s on 4 vCPUs (AMD EPYC).", "r²SCAN single point, 2 runs (10 atoms): 29 s (75 k-points, spin-polarised) and 31 s (288 k-points, light settings) on 4 vCPUs (Intel Xeon).", "r²SCAN single point, 3 runs (10 atoms): from 13 s to 22 s (both of those: 288 k-points, spin-polarised, light settings) on 16 vCPUs (Intel Xeon), summing to 53 s.", "r²SCAN relaxation, 2 runs (10 atoms): 20 s (288 k-points, 6 steps) and 39 s (726 k-points, 5 steps) on 16 vCPUs (Intel Xeon).", "r²SCAN single point with band energies (10 atoms, 320 k-points, bands at 476 k-points): 31 s on 16 vCPUs (Intel Xeon).", "Together these used 43 vCPU-minutes."]}}